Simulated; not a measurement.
{"formula": "Hf4Ru5Sn", "space_group": "P4/mmm", "property": "optical response and colour of a metal", "method": {"name": "r²SCAN", "program": "dft", "known_error": "In our tests on 21 metals, its reflectance near 633 nm missed the measured one by 4 percentage points in the median, but by 19 to 28 in copper, TiN and AuAl₂, and in an earlier test by 38 in VN."}, "notes": ["The spectrum is that of independent particles, without local fields or spin–orbit coupling. The free electrons' damping isn't calculated, but taken as 0.1 eV. The transitions between bands are smeared by 0.1 eV, and their lifetimes, which would smooth peaks and dips, are left out.", "A reflectance is a flat surface's at normal incidence, and the colour is that of its mirror reflection in daylight. They and ε are means over polarisations. The film is free-standing and has that mean ε, and the sunlight is AM1.5G. The sphere is far smaller than the wavelength, and a value for a range is a mean over photon energy. The dip is the lowest clear local minimum from 390 to 750 nm, and its place is only rough.", "The lowest plasmon is taken as the first energy at which ε₁ rises through zero with an ε₂ under 2, or under 5 if that zero is sharp. The strongest peak of energy loss can lie far higher. Over 8 eV ε₁ often grazes zero, so the plasmon can be many eV wide, and another zero could have counted. Its energy hasn't been tested against measurement."], "structure": {"cell": {"a": 3.234, "c": 16.016}, "sites": [["Hf", "2g", 0, 0, 0.1005], ["Hf", "2g", 0, 0, 0.3023], ["Ru", "1c", 0.5, 0.5, 0], ["Ru", "2h", 0.5, 0.5, 0.2013], ["Ru", "2h", 0.5, 0.5, 0.4012], ["Sn", "1b", 0, 0, 0.5]], "relaxed_in": "r²SCAN", "starting_structure": "a calculated one from the Alexandria database"}, "values": {"unscreened_plasma_energy_of_free_electrons_eV": 2.82, "least_unscreened_plasma_energy_over_polarisations_eV": 0.79, "polarisation_of_plasmon_and_onset": "across c", "lowest_plasmon_eV": 15.81, "interband_onset_eV": null, "reflectance_percent": {"450 nm": 48, "550 nm": 46, "633 nm": 50, "650 nm": 50}, "permittivity_at_633_nm": {"ε1": 9.2, "ε2": 21}, "dip_in_reflectance": {"wavelength_nm": 540, "reflectance_percent": 46}, "interband_ε2": {"0.5 eV": 25, "0.75 eV": 31, "1 eV": 28, "1.25 eV": 24, "1.5 eV": 24, "2 eV": 20, "3 eV": 19, "5 eV": 13}, "colour_CIELAB": {"L*": 74, "a*": 2, "b*": -1, "C*": 2}, "sunlight_absorbed_by_an_opaque_piece_percent": 49, "daylight_through_a_10_nm_film_percent": 23, "width_of_hyperbolic_range_eV": 0.04, "absorption_of_a_small_sphere_in_water_um2_per_um3": {"400 to 700 nm": 9.5, "700 to 1350 nm": 3.9}, "mean_interband_ε2_from_800_to_2500_nm": 27}, "ground_state": {"method": "r²SCAN", "program": "dft", "energy_above_hull_meV_per_atom": 55, "magnetic_order": "none"}, "notes_on_the_results": {"notes": ["The free electrons' plasma energy is 2.82 eV (3.4 across c and 0.8 along c). The plasmon is given for light polarised across c, where the crystal conducts best. That polarisation's ε₁ first rises through zero at 0.64 eV, but with an ε₂ of 31 that is too damped to count as a plasmon. The lowest zero that is sharp, or has little loss, is the plasmon at 15.81 eV.", "Up to 8 eV, the mean ε₂ of the transitions between bands has a local peak of 32 at 0.8 eV. For light polarised across c, the ε₂ of the transitions between bands is already over 1 at 0.3 eV, the lowest energy that is looked at, so no onset is given. A clear window, in which it stays under 1 just above the plasmon, is looked for only where the plasmon lies under 5 eV.", "The absorption of a small sphere of it in water has no strong, clear peak between 0.5 and 5 eV, but rises to 40 μm² per μm³ by 5 eV. The sphere's plasmon needs ε₁ near −3.5 and a small ε₂.", "From 0.3 eV, the lowest energy that is looked at, to 0.64 eV, ε₁ is negative for one polarisation and positive for another, and that is the widest of several such stretches. But to count as hyperbolic it has to be larger in size than ε₂ in both, and no such range is 0.05 eV wide. Within that stretch it comes nearest at 0.30 eV, where ε is −78 + 67i across c and 53 + 16i along c."]}, "run_times": {"this_property": ["r²SCAN single point with independent-particle optics (10 atoms, 507 k-points, 196 bands, k·p interpolation between the k-points): 3.9 min on 4 vCPUs (Intel Xeon)."]}}